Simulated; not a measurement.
{"formula": "LiGeTaO5", "space_group": "P2_1/c", "property": "band gap", "method": {"name": "HSE06, without phonons or spin–orbit coupling, but for the values that name the coupling", "program": "dft"}, "notes": ["The change that spin–orbit coupling makes to the gap is from HSE06 made self-consistent with it.", "Coordinates of k are in the reciprocal axes of the conventional cell."], "structure": {"cell": {"a": 7.597, "b": 8.067, "c": 7.535, "beta": 119.61}, "sites": [["Li", "4e", 0.25, 0.0585, 0.4551], ["Ge", "4e", 0.2498, 0.1126, 0.0082], ["Ta", "4e", 0.2495, 0.7411, 0.2421], ["O", "4e", 0.0516, 0.2443, 0.3994], ["O", "4e", 0.2456, 0.511, 0.6959], ["O", "4e", 0.2515, 0.5129, 0.3204], ["O", "4e", 0.2512, 0.6809, 0.9993], ["O", "4e", 0.449, 0.2451, 0.6005]], "relaxed_in": "r²SCAN", "starting_structure": "a measured one from the Crystallography Open Database"}, "values": {"band_gap_eV": 5.56, "gap_type": "direct", "valence_top_at": "zone-boundary point k = (0.5, 0.5, 0)", "conduction_bottom_at": "zone-boundary point k = (0.5, 0.5, 0)", "least_direct_gap_eV": 5.56, "band_gap_with_spin_orbit_eV": 5.51, "least_direct_gap_with_spin_orbit_eV": 5.51}, "ground_state": {"method": "r²SCAN", "program": "dft", "energy_above_hull_meV_per_atom": 5, "band_gap_eV": 4.43, "band_gap_with_spin_orbit_eV": 4.37, "magnetic_order": "none"}, "notes_on_the_results": {"on_the_method": {"known_error": "In our tests on 35 oxides of early transition metals to which it gave over 4 eV, HSE06's gap was always wider than the measured one, mostly an edge of absorption, by 1.0 eV on average."}}, "run_times": {"this_property": ["HSE06 single point with band energies, 2 runs (32 atoms): 22 s (12 k-points, bands at 1 k-point) and 49 s (20 k-points, bands at 7 k-points) on 16 vCPUs (AMD EPYC).", "HSE06+SOC single point with band energies (32 atoms, 12 k-points, bands at 1 k-point): 99 s on 32 vCPUs (AMD EPYC).", "Together these used 72 vCPU-minutes."]}}